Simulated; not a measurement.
{"property": "capture of carriers at a defect's level", "host": "cubic BN", "formula": "BN", "space_group": "F-43m", "defect": "C on a site of N", "symbol": "C_N", "level": "(+1/0)", "series": ["Capture at the levels of C_N in cubic BN", "Capture at the (+1/0) level of C_N in cubic BN, alone and with a neighbouring defect", "Capture at the (+1/0) level of defects on a site of N in cubic BN", "Capture at the (+1/0) level of C on an anion's site, in several hosts"], "method": "Every value is calculated by DFT, and not measured, in our plane-wave PAW DFT code. Each is under its method's name: the screened hybrid HSE06; DD-r²SCAN, which is r²SCAN with a share of 1/ε∞ = 0.224 of unscreened exact exchange; the middle-range hybrid HISS; or plain r²SCAN, whose gap is too narrow. The cell has 216 sites, on r²SCAN's lattice, with one mean-value k-point and smooth cutoffs centred on 480 eV (HSE06 and HISS) and 510 eV (DD-r²SCAN and r²SCAN). Each charge's start came from a search of many sites, shapes and spins in r²SCAN and HSE06, on an earlier build. HSE06 relaxed those starts. To find two states that a downhill path joins, one charge's structure is then given the other charge and relaxed. Each method relaxed both states at those spins, and followed each along the line through the minima, with closed shells kept unpolarised. Lower electronic states were searched for at both minima's structures, and not at the other points. The points take a looser SCF tolerance than the default, which moved a test's energy by under 0.2 meV. Where the carrier leaves its orbital on the defect, the difference of the two curves is extended as a straight line. Levels have Kumagai and Oba's correction (Phys. Rev. B 89, 195205), and count from that method's own band edges. The ions beyond the cell are added, as a second vibration that a point charge displaces, to the relaxation energies, Huang–Rhys factors, light, barriers and cross-sections. Cross-sections follow Alkauskas, Yan and Van de Walle (Phys. Rev. B 90, 075202), on each method's anharmonic curves. All take HSE06's electron–phonon coupling with the bands within 26 meV of the edge, uncorrected for the cell's charge, and a point charge's Sommerfeld factor at HSE06's harmonic mean mass. That analysis is by our own code. There is no spin–orbit coupling, dispersion term, vibrational entropy or narrowing of the gap by vibrations.", "lab_check": {"result": "This kind missed most of the marks that were set before it was compared with measurements. Only its levels passed. The figures are HSE06's, mostly for Si, Ge and GaN, and no gate oxide or silicon nitride was checked.", "levels": "Passed in HSE06 and DD-r²SCAN, and missed in the other two. 55 of 57 were found, and missed by 0.13 eV on average (10% of the gap), and by up to 0.67. DD-r²SCAN's missed by 0.13, HISS's by 0.18 and r²SCAN's by 0.28. Differences within a host missed by 0.14 eV, which is 90% of their mean size, though those over 0.2 eV had the right sign in 93% of pairs. The only three in oxides (Ga₂O₃ and ZnO) were all about 0.4 eV too shallow (34 to 71% of their depth). HSE06's gaps of GaN and AlN are 8% too narrow, and the other hybrids' 5 to 16% too wide. Oxides' gaps may be further off.", "relaxation_energies": "Missed. 20 were too large by 0.17 eV on average (53% of the measured mean), as an offset and not a factor, and the other hybrids' were larger still. In GaN about 0.07 eV of that comes from how the measured ones are defined. Changes within a host were good to 28%, and those over 0.1 eV had the right sign in 96% of pairs. Ten phonon energies were 37% too low, largely as they leave out the ions beyond the cell.", "light": "Missed. All 16 energies were too low, by 0.45 eV on average (17%; DD-r²SCAN's missed by 12% and HISS's by 11%) and by up to 1.3 in ZnO, though changes over 0.2 eV within a host all had the right sign. Ten widths in GaN were within 11% on average, but their order was unreliable.", "cross_sections": "Missed badly. 30 of 44 got a value. The 16 that release under three times their relaxation energy were off by a median factor of 10, and by up to 10⁵. The other 14 were off by a median factor of about 6,000, and by up to 10¹⁰ or more, nearly all too low, as were all 7 at attractive centres.", "barriers": "Missed. The cross-sections' own had a value for only 11, which missed by 0.02 eV on average, or as much as their size. Of the 16 classical barriers on the curves, 8 were under 0.1 eV, and the rest were 0.12 to 2.3 eV. So a high barrier or a small cross-section here doesn't show that the real capture is slow."}, "known_error": "A random sample, of 69 levels of 25 defects, was repeated in HSE06 in a cell about twice as large, at one k-point. In gaps over 2 eV the levels moved by 0.3% of the gap on average, the relaxation energies by 1.5% of their mean and the barriers by 5% of theirs. In narrower gaps those were 1.3%, 7% and 27%, the last mostly in a few cases. Cross-sections typically moved under twofold, but at worst by over 10⁵ (in Ge). By the later, fuller set of those repeats, about one in nine distances between the minima, and one in seven Huang–Rhys factors, moved by 10% or more. Searching 26 crossings in all coordinates changed their barriers by about 20% of their mean, and lowered 5 by over 0.1 eV. In a small cell, VASP's HSE06 repeated 172 sums of the two relaxation energies to 0.3% of their mean in the wider gaps, and to 0.5% in the narrower. In one more it ended in another electronic state, and was 55% higher. A barrier that rests on an extended curve is rough. Searching 61 defects again, with three times the random moves, found a lower state at 7 of their 183 stable charges (4%).", "definitions": "Q is the mass-weighted distance along the straight line from the higher charge's minimum (x = 0) to the lower's (x = 1). A charge's relaxation energy is its energy at the other's structure above its own minimum. Its phonon energy is from the cell's curvature along Q about that minimum, and its Huang–Rhys factor counts the phonons in its relaxation. A barrier on the curves is the least classical energy at which the two states meet, with the carrier at its band's edge. Tunnelling or a crossing off the line can make a real activation energy far lower, and a repulsive centre's field adds to it. Marcus's is (released − λ)²/4λ, for the mean relaxation energy λ, where the two are within twofold. A capture is inverted if it releases more than the final charge's relaxation energy. Light's energies are vertical ones, between the level and that band's edge. They're given where they lie in the gap and both charges keep the carrier on the defect, and don't show that it glows. A width is at half height, for a Gaussian. It takes one vibration along the line for all those in the cell, and so is narrower than they would give wherever soft and stiff ones both take part. A cross-section is for direct capture by many phonons alone, into one final structure, and is the coefficient over √(3kT/m), with the density-of-states mass. It leaves out capture through excited or hydrogen-like states, other vibrations, Auger capture and light, so a real one can be far larger. The carrier is taken to be in its band, though many oxides trap holes by themselves. A host's atom between the sites, with an empty site beside it, has sometimes just swung aside by about 1 Å, with its bonds whole. A small v is a vacancy.", "notes_with_values_in_HSE06_unless_they_name_another_method": ["Some of these results are doubtful; see the notes after them."], "band_gap_eV": {"HSE06": 5.79, "DD-r²SCAN": 6.68, "HISS": 6.65, "r²SCAN": 5.0}, "level_above_valence_band_eV": {"HSE06": 0.31, "DD-r²SCAN": 0.61, "HISS": 0.65, "r²SCAN": -0.1}, "distance_between_the_minima_u½Å": {"HSE06": 0.94, "DD-r²SCAN": 0.95, "HISS": 1.05, "r²SCAN": 0.45}, "longest_move_of_an_atom_Å": {"HSE06": 0.2, "DD-r²SCAN": 0.2, "HISS": 0.22, "r²SCAN": 0.08}, "part_of_each_relaxation_energy_from_ions_beyond_the_cell_eV": 0.15, "states": [{"charge": 1, "net_spin_μB": 0, "structure_in_HSE06": "One C lies on a 4-fold site of N, with 3 B at 1.55 to 1.56 Å.", "relaxation_is_a_rough_one_from_an_extended_curve_in": "HSE06 and r²SCAN", "relaxation_energy_eV": {"HSE06": 0.63, "DD-r²SCAN": 0.65, "HISS": 0.92, "r²SCAN": 0.24}, "phonon_energy_meV": {"HSE06": 75, "DD-r²SCAN": 78, "HISS": 85, "r²SCAN": 60}, "Huang_Rhys_factor": {"HSE06": 7.3, "DD-r²SCAN": 7.4, "HISS": 10.0, "r²SCAN": 2.4}}, {"charge": 0, "net_spin_μB": 1, "structure_in_HSE06": "One C lies on a 4-fold site of N, with 4 B at 1.56 to 1.75 Å.", "relaxation_energy_eV": {"HSE06": 1.02, "DD-r²SCAN": 1.06, "HISS": 1.24, "r²SCAN": 0.37}, "phonon_energy_meV": {"HSE06": 97, "DD-r²SCAN": 98, "HISS": 100, "r²SCAN": 94}, "Huang_Rhys_factor": {"HSE06": 9.9, "DD-r²SCAN": 10.0, "HISS": 12.0, "r²SCAN": 3.2}}], "electron_capture": {"reaction": "C_N(+1) + e⁻ → C_N(0)", "centre": "attractive", "energy_released_eV": {"HSE06": 5.48, "DD-r²SCAN": 6.07, "HISS": 6.0, "r²SCAN": 5.09}, "barrier_rests_on_an_extended_curve_in": "r²SCAN", "barrier_on_the_curves_eV": {"HSE06": "over 2.5", "DD-r²SCAN": "over 2.5", "HISS": "over 2.5", "r²SCAN": "over 2.5"}, "Marcus's_barrier_eV": {"HSE06": "over 2.5", "DD-r²SCAN": "over 2.5", "HISS": "over 2.5", "r²SCAN": "over 2.5"}, "emitted_light_eV": {"HSE06": 4.45, "DD-r²SCAN": 5.01, "HISS": 4.76, "r²SCAN": 4.72}, "its_width_at_0_K_eV": {"HSE06": 0.77, "DD-r²SCAN": 0.78, "HISS": 0.8, "r²SCAN": 0.57}, "doubts_on_the_cross_section": "In HSE06 the capture releases over three times its relaxation energy, where one vibration gives far too little, and other routes usually take over. An attractive centre often captures much faster through its hydrogen-like states.", "direct_multiphonon_cross_section_at_300_K_cm²": {"HSE06": "under 1e-24", "DD-r²SCAN": "under 1e-24", "HISS": "under 1e-24", "r²SCAN": "under 1e-24"}, "in_HSE06": {"coupling_eV_per_u½Å": 0.028, "coupling_taken_at": "C_N(+1)", "Sommerfeld_factor_at_300_K": 14.0}}, "hole_capture": {"reaction": "C_N(0) + h⁺ → C_N(+1)", "centre": "neutral", "energy_released_eV": {"HSE06": 0.31, "DD-r²SCAN": 0.61, "HISS": 0.65, "r²SCAN": -0.1}, "barrier_rests_on_an_extended_curve_in": "HSE06", "barrier_on_the_curves_eV": {"HSE06": 0.06, "DD-r²SCAN": 0.0, "HISS": 0.03}, "Marcus's_barrier_eV": {"HSE06": 0.08, "DD-r²SCAN": 0.02, "HISS": 0.04, "r²SCAN": 0.13}, "absorbed_light_that_frees_the_carrier_eV": {"HSE06": 1.34, "DD-r²SCAN": 1.67, "HISS": 1.89, "r²SCAN": 0.27}, "doubts_on_the_cross_section": "A value over 4.2e-14 cm² passes what s-wave scattering allows at 300 K, so it only shows that the capture is very fast.", "direct_multiphonon_cross_section_at_300_K_cm²": {"HSE06": 2.2e-14, "DD-r²SCAN": 8.1e-14, "HISS": 4.1e-14, "r²SCAN": 8e-17}, "its_range_among_the_hybrids_in_decades": 0.6, "in_HSE06": {"coupling_eV_per_u½Å": 0.21, "coupling_taken_at": "C_N(+1)", "Sommerfeld_factor_at_300_K": 1.0, "coefficient_at_300_K_cm³_per_s": 2.6e-07, "cross_section_cm²": {"150 K": 3.1e-14, "450 K": 1.8e-14}, "its_activation_energy_near_300_K_eV": -0.01}}, "agreement_between_methods": {"the_level_lies": {"in the gap's lower half": "HSE06, DD-r²SCAN and HISS", "outside the gap": "r²SCAN"}, "the_lower_barrier_on_the_curves_is": {"the hole's": "HSE06, DD-r²SCAN, HISS and r²SCAN"}, "the_electron's_capture_is": {"inverted": "HSE06, DD-r²SCAN, HISS and r²SCAN"}, "the_hole's_capture_is": {"not inverted": "HSE06, DD-r²SCAN, HISS and r²SCAN"}, "range_of_λ_among_the_hybrids_as_percent_of_its_mean": 28}, "atoms_in_HSE06": {"orbital_that_takes_the_carrier": "By Löwdin's projections at x = 0.5 and one k-point, which can make like atoms differ, it has 35% on C1 (mostly p), 12% on B4 (mostly p), 5% on N2 (mostly p) and 5% on N1 (mostly p), and 7% on the half of the atoms that is furthest from the defect.", "bonds_and_near_distances_that_change_most_Å_from_+1_to_0": ["B4–C1 2.115 → 1.750", "B4–N3 1.478 → 1.534", "N4–B4 1.478 → 1.534", "N5–B4 1.478 → 1.532", "N4–B6 1.630 → 1.582", "N3–B5 1.630 → 1.582"], "columns": "atom | place at x = 0, in Å from the defect's middle | move to x = 1, in Å | moments at x = 0 and 1, in μB | Bader charges likewise", "nearest_atoms": ["C1 | 0.00 0.00 0.00 | -0.10 -0.10 -0.10 | 0.00 0.33 | -1.72 -2.10", "B1 | 0.78 0.78 -1.10 | -0.01 -0.01 0.02 | 0.00 0.02 | 2.17 2.16", "B2 | -1.11 0.77 0.77 | 0.02 -0.01 -0.01 | 0.00 0.03 | 2.17 2.16", "B3 | 0.77 -1.11 0.77 | -0.01 0.02 -0.01 | 0.00 0.03 | 2.17 2.16", "B4 | -1.22 -1.22 -1.22 | 0.11 0.11 0.12 | 0.00 0.14 | 2.21 2.11", "N1 | 1.67 -0.14 1.67 | 0.00 -0.01 0.00 | 0.00 0.05 | -2.14 -2.19", "N2 | -0.14 1.67 1.67 | -0.01 0.00 0.00 | 0.00 0.05 | -2.14 -2.19", "N3 | -0.15 -1.94 -1.94 | 0.00 -0.01 -0.01 | 0.00 0.04 | -2.21 -2.21", "N4 | -1.94 -0.15 -1.94 | -0.01 0.00 -0.01 | 0.00 0.04 | -2.21 -2.21", "N5 | -1.94 -1.94 -0.15 | -0.01 -0.01 0.00 | 0.00 0.04 | -2.21 -2.22", "B5 | -1.07 -2.89 -2.89 | 0.02 0.02 0.02 | 0.00 0.01 | 2.23 2.23", "B6 | -2.89 -1.07 -2.89 | 0.02 0.02 0.02 | 0.00 0.01 | 2.23 2.23"]}, "curves_in_HSE06": {"columns": "x | Q in u½Å | the cell's energy in eV above its own minimum, of C_N(+1) | of C_N(0). Brackets mark a point that the curve leaves out, as one charge's electrons are changing their state there or before it, and a dash one that wasn't obtained.", "points": ["-1.86 | -1.75 | 2.604 | 5.991", "-1.39 | -1.31 | 1.408 | 4.308", "-0.94 | -0.88 | 0.618 | 2.948", "-0.51 | -0.48 | 0.171 | 1.864", "0.00 | 0.00 | 0.000 | 0.871", "0.25 | 0.24 | 0.035 | 0.507", "0.50 | 0.47 | 0.131 | 0.234", "0.75 | 0.71 | 0.268 | 0.061", "1.00 | 0.94 | (0.433) | 0.000", "1.38 | 1.30 | (0.738) | 0.157", "1.74 | 1.65 | (1.098) | 0.495", "2.62 | 2.47 | – | 4.695"]}, "host_crystal": {"primitive_cell_Å": ["1.8049 -1.8049 0.0000", "-1.8049 0.0000 -1.8049", "1.8049 1.8049 0.0000"], "supercell_matrix": [[-3, 0, 3], [-3, 0, -3], [-3, -6, -3]], "nearest_image_Å": 10.8, "means_over_directions_in_r²SCAN": {"optical_permittivity": 4.46, "static_permittivity": 6.93, "mean_longitudinal_optical_phonon_meV": 161}, "masses_of_one_band_and_valley_in_HSE06": {"electron": {"density_of_states": 0.41, "harmonic_mean": 0.37}, "hole": {"density_of_states": 1.0, "harmonic_mean": 0.49}}}, "notes_on_the_results": {"notes_with_values_in_HSE06_unless_they_name_another_method": ["In r²SCAN the level lies outside the gap, so one of the two charges would give up its carrier to a band."]}, "run_times": ["HSE06 relaxation and search for lower electronic states in our DFT code, 3 runs (216 atoms): 15 to 23 s each on one H100.", "HSE06 in our DFT code: both charges' relaxations, the points of both curves, and the searches for lower electronic states (216 atoms): 148 s on one H100.", "HSE06 relaxation of the perfect supercell, and band edges in the primitive cell, in our DFT code (216 atoms): 10 s on one H100.", "HSE06 electron–phonon couplings with the band edges in our DFT code (216 atoms): 75 s on one H100.", "DD-r²SCAN in our DFT code: both charges' relaxations, the points of both curves, and the searches for lower electronic states (216 atoms): 166 s on one H100.", "DD-r²SCAN relaxation of the perfect supercell, and band edges in the primitive cell, in our DFT code (216 atoms): 12 s on one H100.", "HISS in our DFT code: both charges' relaxations, the points of both curves, and the searches for lower electronic states (216 atoms): 179 s on one H100.", "HISS relaxation of the perfect supercell, and band edges in the primitive cell, in our DFT code (216 atoms): 22 s on one H100.", "r²SCAN in our DFT code: both charges' relaxations, the points of both curves, and the searches for lower electronic states (216 atoms): 540 s on 32 vCPUs (AMD EPYC 9755).", "r²SCAN relaxation of the perfect supercell, and band edges in the primitive cell, in our DFT code (216 atoms): 12 s on 32 vCPUs (AMD EPYC 9755)."]}